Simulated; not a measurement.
{"formula": "PmHTe", "space_group": "P-6m2", "property": "orbital make-up of the electronic states", "method": {"name": "r²SCAN, with Löwdin's projections of the states", "program": "our DFT code", "known_error": "In our tests on 61 crystals, our DFT code and VASP agreed within 0.05 eV on a centre and 1 point on a share nine times in ten, but another choice of orbitals often changes a share by 10 to 60% of itself, and typically moves a centre by 0.1 eV, or by 0.3 for an early metal's d and 0.7 for a metal's p."}, "notes": ["Our DFT code projects the states on free atoms' orbitals, made orthogonal by Löwdin's method, and our own script averages over energy, so counts and shares are approximate.", "A shell's centre is the mean energy of the middle 80% of its filled states, over all its element's atoms, and its marks are the means around their 10% and 90% points. Its count includes its share of the bonds, so a formally empty shell has one too.", "Energies are from the valence-band top, and states are counted down to −12 eV, or −17 for Pm 5d, Te 5s and Te 5p. A shell may have gaps between its marks, so its centre is a mean and needn't be a level. Weight in a distant band can pull a mark far out, and the centre too.", "The shares of the highest filled and the lowest empty state are means over any states that are degenerate with them. Those within 0.3 eV can differ, since a flatter band nearby can outweigh that state.", "The rest of the states lies in shells that aren't named, such as most elements' outer s, or in no orbital, as between the atoms. Most metals' empty p shells aren't projected on, so their neighbours' counts and shares take in part of that weight.", "The d shell of Pm is wide enough to take in part of the neighbours' states, so its weight in the filled states can be too high.", "These states are calculated without spin–orbit coupling, which would split Te 5p.", "The remaining notes are on the crystal's structure and ground state.", "Pm is calculated as trivalent, with its 4f electrons held in the core, so their moment and levels are left out. Its PAW file is pslibrary's, regenerated with an added f projector that was set by agreement with VASP.", "The gap in r²SCAN is typically 20 to 30% too narrow, by our tests.", "With spin–orbit coupling a gap in r²SCAN is usually too narrow, so it needn't be nearer the real one than the gap without.", "The ground state's values with spin–orbit coupling are our DFT code's without it, plus the changes that VASP finds in r²SCAN, since our DFT code can't add it with our PAW files that hold 4f electrons in the core."], "caution": "The crystal's structure or ground state is in some doubt; see the notes after the results.", "values": {"filled_shells": {"Pm 5d": {"electrons_per_atom": 2.1, "centre_eV": null, "lower_mark_eV": null, "upper_mark_eV": -1.0}, "H 1s": {"electrons_per_atom": 1.2, "centre_eV": -3.01, "lower_mark_eV": -4.3, "upper_mark_eV": -1.3}, "Te 5s": {"electrons_per_atom": 1.6, "centre_eV": -10.51, "lower_mark_eV": -10.9, "upper_mark_eV": -10.1}, "Te 5p": {"electrons_per_atom": 4.4, "centre_eV": -2.01, "lower_mark_eV": -3.8, "upper_mark_eV": -0.8}}, "shares_within_0.3_eV_of_the_valence_band_top_percent": {"Te 5p": 47, "H 1s": 36, "Pm 5d": 16, "the rest": 1}, "shares_within_0.3_eV_of_the_conduction_band_bottom_percent": {"Pm 5d": 94, "Te 5p": 1, "H 1s": 1, "the rest": 3}, "shares_of_the_highest_filled_state_percent": {"Te 5p": 46, "H 1s": 43, "Pm 5d": 9, "the rest": 2}, "shares_of_the_lowest_empty_state_percent": {"Pm 5d": 98, "the rest": 2}}, "structure": {"cell": {"a": 4.113, "c": 4.324}, "sites": [["Pm", "1a", 0, 0, 0], ["H", "1c", "1/3", "2/3", 0], ["Te", "1f", "2/3", "1/3", 0.5]], "relaxed_in": "r²SCAN", "starting_structure": "a calculated one from the Alexandria database"}, "ground_state": {"method": "r²SCAN", "program": "our DFT code", "energy_above_hull_meV_per_atom": 0, "magnetic_order_without_4f_moments": "none"}, "notes_on_the_results": {"notes": ["Part of Pm 5d lies far down, among the s bands, which pull its lower mark down to −7.0 eV, and can pull its centre too, which comes out at −2.40 eV, so neither is given as a value.", "The remaining notes are on the crystal's structure and ground state.", "The ground state's band edges weren't searched for again with spin–orbit coupling, so its gap with that may be too wide."]}, "run_times": {"this_property": ["Our DFT code, r²SCAN single point with density of states (3 atoms, 294 k-points, 3,328-point k-mesh for the density of states): 19 s on 4 vCPUs (Intel Xeon)."]}}